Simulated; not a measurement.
{"step": "Co(PF3)2* → Co(PF3)* + PF3*", "face": "CoAl(110)", "about": "Part of a network of reactions for the thermal atomic layer deposition of CoAl on itself. The slab was cut from the crystal at rev-vdW-DF2's lattice (a = 2.839 Å), and is 6.2 Å thick, with its lowest 50% of atoms held and Al and Co outermost. It's the face that NiAl and RhAl have lowest in rev-vdW-DF2, and its surface energy is 5% above that of CoAl's own lowest, (210), at the middle of the film's range of chemical potentials. In rev-vdW-DF2's tests of this slab with Cl, CO and an adatom, a finer k-mesh than the energies' moved an energy of adsorption by up to 0.02 eV (0.8%), a wider cell (where the site was the same) by 0.006 eV (0.3%), and more held layers by 0.04 eV (1.9%), where the percentages are of those energies' mean size. The clean slab has no moment in rev-vdW-DF2, but r²SCAN+rVV10 has a magnetic state that is 41 meV an atom lower, which isn't used.", "method": "Plane-wave PAW DFT in our DFT code. rev-vdW-DF2 made the structures and vibrations, from starts that learned potentials proposed, and r²SCAN+rVV10, optB88-vdW and RPBE are single points on those structures. optB88-vdW is close kin to rev-vdW-DF2, so their agreement shows little, and RPBE has no dispersion, so it binds large fragments too weakly. A star marks what is adsorbed. Each fragment is alone in its cell on a clean face, where a film that grows is crowded and rough. Energies are electronic, with no zero-point energy unless they say so. The slab is Al32Co32, with its lowest 32 atoms held, in a cell of 0.91 nm² by 25 Å, with a dipole correction. Its k-mesh is 2×2 shifted for structures and 3×3 shifted for energies, which are extrapolated from a Gaussian smearing of 0.2 eV. Each energy had a search for lower electronic states. rev-vdW-DF2's also tested for a magnet, and the other methods have spin only where it found one. Wavenumbers are with the slab held still, so by the reduced mass the stretch of a bond to one of its atoms is too low, by up to about half where that atom is much the lighter. Reactants and products are each at their lowest found, and apart, from runs that aren't among those timed here. Atoms count as bonded within 1.22 times the sum of their covalent radii plus 0.1 Å, and hollows of different stacking aren't told apart.", "search": "The learned potential PET-MAD began 18 scans and 40 guesses with the bonds half made, and refined the lowest, which it also tried at 24 other places. Another learned potential climbed from 32 copies of the lowest tops. DFT tried 3 of the lowest paths, and a lower one may exist. Moves between sites and conformers are taken to be faster than the step. One calculator jumped between all these structures, which is the likely cause of any warning on its trajectory's energy.", "known_errors": ["Against 15 barriers of small molecules on Ru, Rh, Ir and NiAl, derived from measurements (three are those of functionals that match molecular beams, one of them RPBE), the mean absolute error was 0.41 eV (46% of the mean size) in rev-vdW-DF2, 0.50 (55%) in r²SCAN+rVV10, 0.35 (39%) in optB88-vdW and 0.16 (18%) in RPBE. On average rev-vdW-DF2 put the 7 from the gas 0.56 eV (77%) too low, the 5 splittings on the surface 0.29 eV (31%) too low and the 3 recombinations 0.28 eV (22%) too high. In rev-vdW-DF2, 29 differences between them of over 0.2 eV (0.87 on average) were 58% off, and 86% had the right sign. So rev-vdW-DF2 missed our pass mark (0.2 eV and 25%, with differences under 50% off and 85% right in sign). RPBE met it. Trends between faces are barely tested. No measured case had a halogen, a precursor or a large ligand, or was on Mo or a silicide.", "In all 26 whole reactions that were checked against tabulated enthalpies (of metal halides, carbonyls and RuO₄), all four methods put the way from the gaseous precursor to the film too far uphill, by a mean 1.6 to 1.9 eV a molecule (47% to 57% of the mean size). Their spread doesn't show this error, and how it's shared among the steps is unknown.", "A random 162 steps were searched again on PET-MAD alone, about three times as hard and from another seed. In rev-vdW-DF2 its top was over 0.1 eV lower (about 14% of a typical barrier) in 24, and that much higher in 11. Only 10 of the lower ones were converged saddles that lead to the products, and those were at most 0.5 eV lower.", "As a test of the program alone, VASP made r²SCAN+rVV10 single points on the same structures for 1099 steps of smaller fragments without spin. Its barriers differed from our DFT code's by a mean 0.004 eV (0.6% of their mean size), and by at most 0.03."], "top_above_the_reactants_eV": {"optB88-vdW": 0.28, "RPBE": 0.21}, "reaction_energy_eV": {"rev-vdW-DF2": -0.4, "optB88-vdW": -0.3, "RPBE": -0.38, "signs": "agree"}, "rates": {"about": "By transition-state theory, at kT/h over the highest in free energy of the top and the two sides, with no tunnelling, diffusion or count of equivalent paths. Where two fragments meet, a constant is per site, and is to be multiplied by both coverages. The adsorbate's atoms vibrate harmonically on a rigid slab, with imaginary modes and those under 50 cm⁻¹ raised to that, which understates the entropy of what is loosely bound.", "°C": [200, 300, 400], "forward": {"rev-vdW-DF2_zero_point_change_to_the_top_eV": -0.04, "rev-vdW-DF2_prefactor_over_the_top_at_300_°C_per_s": "3.3e+12", "log10_rate_constant_per_s": {"rev-vdW-DF2": [10.4, 10.8, 11.1], "r²SCAN+rVV10": [11.1, 11.4, 11.6], "optB88-vdW": [9.9, 10.4, 10.7], "RPBE": [10.7, 11.0, 11.3], "range": [1.2, 1.0, 0.9], "range_without_RPBE": [1.2, 1.0, 0.9]}}, "backward": {"rev-vdW-DF2_zero_point_change_to_the_top_eV": -0.02, "rev-vdW-DF2_prefactor_over_the_top_at_300_°C_per_s": "3.0e+12", "log10_rate_constant_per_s": {"rev-vdW-DF2": [5.8, 7.0, 7.8], "r²SCAN+rVV10": [4.7, 6.1, 7.1], "optB88-vdW": [6.4, 7.5, 8.2], "RPBE": [6.4, 7.4, 8.2], "range": [1.7, 1.4, 1.1], "range_without_RPBE": [1.7, 1.4, 1.1]}}}, "in_rev-vdW-DF2": {"apart": {"Co(PF3)2*": "Co to 2 Al and 2 Co", "Co(PF3)*": "Co to 2 Al and 2 Co; P to 1 Co", "PF3*": "P to 1 Co"}, "along_the_path": {"before": {"eV_against_the_top_on_the_structures_mesh": -0.11, "parting_Co1–F4_Å": 2.02, "bonded": "Co to 2 Al and 2 Co; P to 2 Al and 2 Co"}, "top": {"eV_against_the_top_on_the_structures_mesh": 0.0, "parting_Co1–F4_Å": 2.16, "bonded": "Co to 2 Al and 2 Co; P to 2 Al and 2 Co"}, "after": {"eV_against_the_top_on_the_structures_mesh": -0.45, "parting_Co1–F4_Å": 3.46, "bonded": "Co to 2 Al and 2 Co; P to 1 Co"}}, "at_the_top": {"bonds_to_the_slab_Å": {"Co1–Co(s)": [2.23, 2.39], "Co1–Al(s)": [2.55, 2.58], "P3–Co(s)": [2.12, 2.49], "P3–Al(s)": [2.82, 2.89]}, "own_bonds_Å": {"F2–P3": 1.6, "Co1–F4": 2.16, "P3–F4": 1.72, "P3–F5": 1.61, "Co1–P7": 2.08, "F6–P7": 1.59, "P7–F8": 1.58, "P7–F9": 1.59}, "bader_charge_e": -0.76, "bader_charges_e": {"F2": -0.79, "P3": 1.87, "F4": -0.77, "F5": -0.81, "F6": -0.81, "P7": 2.31, "F8": -0.79, "F9": -0.81}, "work_function_eV": {"clean": 5.0, "with_it": 5.53}, "d_band_centre_of_the_bonded_atoms_when_clean_eV": -0.72, "moment_of_the_cell_μB": 1.91, "wavenumbers_cm-1": "77i 23 36 39 45 70 99 102 140 167 194 198 205 232 288 311 339 341 357 474 479 513 728 742 792 799 821", "structure_Å": "Co1 0.00 0.00 1.64; F2 -2.92 -2.98 2.85; P3 -1.77 -2.66 1.78; F4 -1.40 -1.26 2.70; F5 -0.60 -3.48 2.54; F6 2.43 1.32 3.20; P7 0.85 1.19 3.11; F8 0.59 0.86 4.63; F9 0.51 2.74 3.18; Al(s) -1.66 1.07 0.03; Al(s) 1.62 -1.25 0.06; Co(s) -0.88 -1.35 -0.13; Co(s) 0.84 1.11 -0.11; Al(s) -3.38 -1.16 -0.09; Al(s) 0.11 -3.62 -0.09; Co(s) -2.39 -3.45 -0.08"}}, "doubts": ["Some of these results are doubtful; see the notes after them."], "notes_on_the_results": {"doubts": ["Co(PF3)* has a moment, but r²SCAN+rVV10 would make the whole slab a magnet. So that method ran without spin, and its energy includes rev-vdW-DF2's change with spin, of -0.38 eV.", "The top has a moment, but r²SCAN+rVV10 would make the whole slab a magnet. So that method ran without spin, and its energy includes rev-vdW-DF2's change with spin, of -0.13 eV."]}, "run_times": ["a search for a fragment's poses with the learned potential PET-MAD (73 atoms): 724 s on 16 vCPUs (Intel Xeon).", "a search for a step's saddles with the learned potential PET-MAD (73 atoms): 1,352 s on 16 vCPUs (Intel Xeon).", "rev-vdW-DF2 search for a saddle and its ends in our DFT code, with the learned potential PET-MAD choosing the steps, 2 runs (73 atoms): 902 to 1,967 s each on 16 vCPUs (AMD EPYC, Intel Xeon).", "rev-vdW-DF2 relaxation of a slab in our DFT code (64 atoms): 17 s on 16 vCPUs (AMD EPYC).", "rev-vdW-DF2 single point on a slab in our DFT code, with a search for lower electronic states, 4 runs (64 to 73 atoms): 11 to 410 s each on 16 vCPUs (AMD EPYC).", "r²SCAN+rVV10 single point on a slab in our DFT code, with a search for lower electronic states, 2 runs (64 to 73 atoms): 66 to 322 s each on 16 vCPUs (AMD EPYC, Intel Xeon).", "optB88-vdW single point on a slab in our DFT code, with a search for lower electronic states, 2 runs (64 to 73 atoms): 23 to 315 s each on 16 vCPUs (AMD EPYC).", "RPBE single point on a slab in our DFT code, with a search for lower electronic states, 2 runs (64 to 73 atoms): 18 to 461 s each on 16 vCPUs (AMD EPYC).", "searches for saddles and their ends with a learned potential, and not DFT (73 atoms): 26 s on one shared H100.", "rev-vdW-DF2 force constants of an adsorbate by finite differences in our DFT code, 2 runs (73 atoms): 387 to 581 s each on 16 vCPUs (AMD EPYC)."]}